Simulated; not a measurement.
{"molecule": "SnCl2(PMe3)", "what": "The cross section and rate for the ionisation of dichloro(trimethylphosphine)tin by electrons, with its polarisability, in the gas", "formula": "C3H9Cl2PSn", "ligands": {"PMe3": "trimethylphosphine"}, "about": "Each species is calculated as one molecule in vacuum, in its lowest form found. Molecules are chosen to fill series, and some have never been made.", "series": ["The ions of MCl2(PMe3), in the gas", "The ions of SnCl2L (L neutral), in the gas"], "method": {"structure": "The lowest form found of the neutral, a singlet, from starts that the learned potential OrbMol-v2 proposed. It was relaxed in ωB97X-D3(BJ), in PySCF.", "cross_section": "The binary-encounter-Bethe (BEB) model of Kim and Rudd (Phys. Rev. A 50, 3954), a formula with no fitted constant, on the binding and kinetic energies of Hartree–Fock orbitals from PySCF 2.15.1. Those are in def2-TZVP. The level with the largest share (92%) of the orbital that ωB97X-D3(BJ)'s ion lacks is moved to ωB97M-V's vertical ionisation energy, as is any that lies above that, and the others keep Hartree–Fock's energies, which are often too deep. The rates depend strongly on those levels, so they're rougher than the peak. It's the total over all the ions that a collision gives, but leaves out excitation followed by autoionisation. Orbitals of like energies are listed together. Atoms beyond Ne have that basis uncontracted, and SBKJC core potentials, after Huo and Kim (Chem. Phys. Lett. 319, 576). Ionisation from those cores is left out.", "on_G₀W₀'s_levels": "The same sum, on ωB97X-D3(BJ)'s orbitals in that basis, with their binding energies from PySCF's G₀W₀ (density-fitted, by analytic continuation), and with no level moved. Each estimates a band of the photoelectron spectrum, without spin–orbit coupling, though beyond about 20 eV a real band often breaks up into satellites. Levels that DFT puts deeper than 40 eV only keep DFT's energies, and are marked so. A level's make-up is Löwdin's, in the free atoms' orbitals.", "dipole_and_polarisability": "ωB97M-V without its VV10 term, in PySCF, with all electrons in x2c-TZVPPall and diffuse functions. The polarisability is the electronic part alone, from the dipole in small static fields."}, "checks_against_measurements": ["On 13 measured peak cross sections of main-group molecules (etchants, CO2 and halides of Si, Ga, Ge and Sn), BEB on Hartree–Fock's levels is off by a mean of 1.54 Å² (20.6%), and it misses the limits that were set beforehand (20% in values, 50% in their differences, and 85% of those with the right sign). Its mean signed error is -9.8%, and its largest is 3.71 Å². Its differences between related molecules are 38% off, and 10 of the 11 that are clearly not zero have the right sign. On those 13, BEB on G₀W₀'s levels is off by 22.7%, and misses the limits too. On 7 more (alcohols, oxides of nitrogen and C2H2), which are too few to judge, the two are off by 12.5% and 20.6%, or 16.1% and 19.5% with a rough value for SiMe4.", "The rates, and the cross sections away from the peak, aren't checked.", "On 240 measured photoelectron bands up to 20 eV, of 50 small closed-shell molecules with no metal (matched in order), G₀W₀ is off by a mean of 0.24 eV (1.6%) and at most 1.0 eV, which passes the limit of 3% that was set beforehand. On 58 measured first bands of closed shells, many with heavy atoms, G₀W₀ is off by a mean of 0.15 eV (1.3%) and at most 0.5 eV, which passes the limit of 3% that was set beforehand. Radicals' aren't checked.", "On 16 measured polarisabilities (of hydrides, halides, three metallocenes and OsO4), ωB97M-V is off by a mean of 0.31 Å³ (3.6%), which passes the limit of 6% that was set beforehand, as do its trends. It had no case like this one, so this counts as unchecked."], "vertical_ionisation_energy_eV": {"ωB97M-V": 8.39, "PBE0-D3(BJ)": 8.23, "r²SCAN-D4": 8.13, "B2GP-PLYP-D3(BJ)": 8.4, "CCSD(T)": 8.47}, "Hartree–Fock_orbitals_[binding_eV,kinetic_eV,electrons]": [[8.5, 15.5, 2, "moved to the ionisation energy"], [10.7, 22.5, 2], [11.2, 23.5, 2], [11.5, 22.9, 2], [12.0, 20.8, 2], [12.3, 20.5, 2], [12.6, 21.3, 2], [13.8, 28.8, 4], [15.5, 27.6, 2], [16.0, 21.4, 4], [16.2, 26.3, 2], [16.9, 24.1, 4], [17.6, 20.6, 2], [20.9, 21.4, 2], [26.5, 33.6, 4], [28.0, 14.5, 4], [29.2, 23.4, 2], [306.3, 435.9, 6]], "BEB_cross_section_Å²": {"10 eV": 0.488, "12 eV": 1.39, "15 eV": 4.12, "20 eV": 9.27, "30 eV": 16.3, "50 eV": 21.6, "70 eV": 22.3, "100 eV": 21.1, "200 eV": 16.1, "500 eV": 9.15, "1000 eV": 5.47}, "its_peak": {"eV": 66, "Å²": 22.3}, "BEB_rate_coefficient_for_Maxwellian_electrons_m³_per_s": {"kT = 2 eV": {"value": 8.2e-16, "with_the_methods'_highest_and_lowest_ionisation_energies": [8e-16, 9.2e-16]}, "kT = 3 eV": {"value": 5.8e-15, "with_the_methods'_highest_and_lowest_ionisation_energies": [5.7e-15, 6.2e-15]}, "kT = 5 eV": {"value": 3.4e-14, "with_the_methods'_highest_and_lowest_ionisation_energies": [3.4e-14, 3.6e-14]}, "kT = 10 eV": {"value": 1.7e-13, "with_the_methods'_highest_and_lowest_ionisation_energies": [1.7e-13, 1.7e-13]}}, "on_G₀W₀'s_levels": {"G₀W₀_levels_[binding_eV,kinetic_eV,electrons,make-up]": [[8.5, 17.2, 2, "28% Cl 3p, 28% Sn 5s"], [10.0, 22.9, 2, "67% Cl 3p"], [10.4, 23.7, 2, "99% Cl 3p"], [10.7, 23.0, 2, "98% Cl 3p"], [11.1, 20.5, 2, "87% Cl 3p"], [11.4, 20.5, 2, "60% Cl 3p"], [11.7, 21.4, 2, "84% Cl 3p"], [12.9, 29.4, 4, "60% C 2p"], [14.5, 28.2, 2, "59% C 2p, 38% H 1s"], [14.9, 17.6, 2, "33% Sn 5s, 26% Cl 3p"], [15.1, 26.6, 4, "60% C 2p, 36% H 1s"], [15.8, 24.3, 4, "58% C 2p, 29% H 1s"], [16.2, 19.6, 2, "41% C 2p"], [18.8, 22.2, 2, "33% C 2p, 25% P 3s"], [23.3, 34.4, 4, "52% C 2s, 34% H 1s"], [23.4, 14.5, 4, "86% Cl 3s"], [25.3, 23.1, 2, "38% C 2s, 25% P 3s"], [280.3, 435.5, 6, "99% C 1s", "DFT's"]], "BEB_cross_section_Å²": {"10 eV": 0.426, "12 eV": 1.91, "15 eV": 5.24, "20 eV": 11.3, "30 eV": 19.2, "50 eV": 24.7, "70 eV": 25.1, "100 eV": 23.6, "200 eV": 17.8, "500 eV": 10.0, "1000 eV": 5.98}, "its_peak": {"eV": 64, "Å²": 25.2}, "BEB_rate_coefficient_for_Maxwellian_electrons_m³_per_s": {"kT = 2 eV": 1e-15, "kT = 3 eV": 7.2e-15, "kT = 5 eV": 4.2e-14, "kT = 10 eV": 2e-13}, "agreement": "Its first level, at 8.49 eV, is 1% above ωB97M-V's vertical ionisation energy. Its peak is 13% above that on Hartree–Fock's levels, and its rate at kT = 3 eV is 24% above theirs."}, "in_ωB97M-V": {"dipole_moment_D": 6.62, "mean_polarisability_Å³": 20.6}, "atoms_in_ωB97X-D3(BJ)_Å": "Sn 0.000 0.000 0.000; Cl 0.307 2.306 -0.678; Cl -1.385 0.360 1.956; C -2.118 0.414 -3.063; P -2.290 0.285 -1.262; C -3.448 -1.077 -0.965; C -3.168 1.780 -0.757; H -1.446 1.256 -3.285; H -3.090 0.583 -3.549; H -1.667 -0.507 -3.460; H -3.606 -1.163 0.120; H -4.414 -0.900 -1.464; H -3.017 -2.020 -1.333; H -2.529 2.649 -0.966; H -4.124 1.870 -1.294; H -3.342 1.733 0.327", "run_times": ["ωB97X-D3(BJ) relaxations of a neutral species, with its vibrations, and its single points in four functionals and with spin–orbit coupling, and its ions at that structure, its Hartree–Fock orbitals and its dipole in small fields, in PySCF (16 atoms): 905 s on 8 vCPUs (AMD EPYC).", "ωB97X-D3(BJ) single points of a neutral and its cation, with the neutral's Hartree–Fock orbitals and G0W0 levels, in PySCF (16 atoms): 216 s on 8 vCPUs (AMD EPYC)."]}